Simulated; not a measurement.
{"material": "amorphous Ga₀.₉Ti₀.₁O₁.₁₃N₀.₂₈ on Ge", "family": "amorphous insulators on silicon, germanium and other cubic channels", "design": {"channel": "Ge", "host": "Ga", "guest": "Ti", "share": 0.1, "nitrogen": 0.2}, "what": "one periodic stack of amorphous Ga₀.₉Ti₀.₁O₁.₁₃N₀.₂₈ and Ge(001), with two interfaces", "formula": "Ga57Ti6Ge88N21O82", "method": "A stack is periodic, with two abrupt interfaces on Ge(001), and has no native oxide, interlayer, hydrogen or fixed charge. The insulator has just enough extra anions to take the electrons of the faces' cut bonds. The insulator was melted and quenched between the faces by the learned potential PET-MAD, with every mass set to 25 u, under restraints that keep the channel whole, its back bonds free of anions, the anions apart and the film unpolarised. Then r²SCAN relaxed it for up to about eight steps at one k-point, with the channel's inner planes held, and lined up the two sides by the potentials at their atoms. The insulator's edges are medians over 6 cells of the glass alone, which PET-MAD quenched and r²SCAN relaxed. They are from PBE0 with 1/ε∞ of exact exchange, in one snapshot of PET-MAD's zero-point and 300 K vibrations. The channel's edges are HSE06's at r²SCAN's lattice, with the valence edge raised as spin–orbit coupling raises r²SCAN's. The code is our DFT code, but for the channel's lattice and spin–orbit shift and the glass's ε∞, which are VASP's.", "check_against_measurements": {"summary": "This method failed its check, against internal photoemission from one group on 12 channels and photoemission from seven groups on silicon. Between channels, a change in the insulator's conduction edge over the channel's valence edge was 0.68 eV off (root mean square), where 0.5 was allowed and predicting no change gives 0.70. A change of insulator was 0.69 eV off for electrons, against 0.64, and 0.87 for holes, against 0.92. Without silica, both were about twice as far off as predicting no change. Against internal photoemission, the conduction edges of insulators other than silica lay 0.5 eV too low on silicon, on average, and 0.5 eV too high on germanium. Barriers for holes were 0.7 eV too high on average, and Al₂O₃'s and HfO₂'s on silicon 0.9 to 2.3 eV too high. Nine of the alloy channels weren't compared, SiGe among them. The channel's gap, which the barrier for electrons subtracts, is unchecked, as are the density, the permittivity and the bonds.", "properties": {}}, "caveats": ["The potential feels no long-range field, and it sets where the ions near the interface end up, and so the interface's dipole. Melting eight pairs again in r²SCAN moved their mean barriers by up to 0.7 eV, and the standard errors leave that out.", "A stack has a gap if r²SCAN gives it over 0.3 eV at its one k-point. The others are averaged in, and the mean is unsound if they are the majority.", "By our own rule, a cell is partly crystallised if its cations' strongest Bragg peak is over half a perfect crystal's. Glassy ones have 0.15 to 0.4 of it, and some lie between.", "The hybrid's gaps of these glasses can miss those of real films by about 2 eV either way. Silica's is 9.9 eV against a measured 8.9 (Afanas'ev and Stesmans, 2000)."], "this_stack": {"electron_barrier_ev": 0.728, "hole_barrier_ev": 2.615, "r2scan_gap_at_one_k_point_ev": 0.564}, "mean_of_all_stacks": {"electron_barrier_ev": 0.515, "hole_barrier_ev": 2.828, "percent_with_a_gap": 90.0}, "partly_crystallised": false, "strongest_bragg_peak_of_the_cations": 0.21, "mean_atom_of_the_channel_faces": {"bonds_to_insulator_anions": 1.938, "bonds_to_insulator_cations": 0.125, "bonds_along_the_face": 0.0, "share_with_under_four_bonds": 0.062}, "largest_force_left_ev_angstrom": 0.024, "quench_ps": 14.7, "structure_from_learned_potential": {"lattice_angstrom": [[11.361, 0.0, 0.0], [0.0, 11.361, 0.0], [0.0, 0.0, 32.139]], "sites_fractional": [["Ge", 0.9783, 0.9643, 0.4495], ["Ge", 0.2705, 0.2705, 0.4479], ["Ge", 0.0215, 0.5009, 0.4378], ["Ge", 0.2346, 0.7292, 0.4387], ["Ge", 0.5193, 0.0231, 0.4457], ["Ge", 0.7251, 0.2255, 0.4419], ["Ge", 0.4788, 0.4636, 0.4429], ["Ge", 0.7668, 0.7488, 0.4441], ["Ge", 0.1367, 0.3652, 0.3965], ["Ge", 0.3748, 0.1266, 0.4009], ["Ge", 0.1174, 0.8706, 0.3987], ["Ge", 0.3826, 0.6183, 0.3992], ["Ge", 0.6201, 0.3661, 0.3965], ["Ge", 0.882, 0.119, 0.404], ["Ge", 0.6232, 0.8692, 0.4027], ["Ge", 0.8782, 0.6192, 0.3973], ["Ge", 0.9994, 0.246, 0.3558], ["Ge", 0.2483, 0.9999, 0.3566], ["Ge", 0.9974, 0.748, 0.3529], ["Ge", 0.2526, 0.5007, 0.3537], ["Ge", 0.4949, 0.2435, 0.3528], ["Ge", 0.7495, 0.9973, 0.357], ["Ge", 0.5012, 0.7502, 0.3555], ["Ge", 0.7479, 0.4968, 0.3548], ["Ge", 0.125, 0.125, 0.3093], ["Ge", 0.375, 0.375, 0.3093], ["Ge", 0.125, 0.625, 0.3093], ["Ge", 0.375, 0.875, 0.3093], ["Ge", 0.625, 0.125, 0.3093], ["Ge", 0.875, 0.375, 0.3093], ["Ge", 0.625, 0.625, 0.3093], ["Ge", 0.875, 0.875, 0.3093], ["Ge", 0.0, 0.0, 0.2651], ["Ge", 0.25, 0.25, 0.2651], ["Ge", 0.0, 0.5, 0.2651], ["Ge", 0.25, 0.75, 0.2651], ["Ge", 0.5, 0.0, 0.2651], ["Ge", 0.75, 0.25, 0.2651], ["Ge", 0.5, 0.5, 0.2651], ["Ge", 0.75, 0.75, 0.2651], ["Ge", 0.125, 0.375, 0.2209], ["Ge", 0.375, 0.125, 0.2209], ["Ge", 0.125, 0.875, 0.2209], ["Ge", 0.375, 0.625, 0.2209], ["Ge", 0.625, 0.375, 0.2209], ["Ge", 0.875, 0.125, 0.2209], ["Ge", 0.625, 0.875, 0.2209], ["Ge", 0.875, 0.625, 0.2209], ["Ge", 0.0, 0.25, 0.1767], ["Ge", 0.25, 0.0, 0.1767], ["Ge", 0.0, 0.75, 0.1767], ["Ge", 0.25, 0.5, 0.1767], ["Ge", 0.5, 0.25, 0.1767], ["Ge", 0.75, 0.0, 0.1767], ["Ge", 0.5, 0.75, 0.1767], ["Ge", 0.75, 0.5, 0.1767], ["Ge", 0.125, 0.125, 0.1326], ["Ge", 0.375, 0.375, 0.1326], ["Ge", 0.125, 0.625, 0.1326], ["Ge", 0.375, 0.875, 0.1326], ["Ge", 0.625, 0.125, 0.1326], ["Ge", 0.875, 0.375, 0.1326], ["Ge", 0.625, 0.625, 0.1326], ["Ge", 0.875, 0.875, 0.1326], ["Ge", 0.0055, 0.0044, 0.0849], ["Ge", 0.2571, 0.2403, 0.0887], ["Ge", 0.0017, 0.5021, 0.0873], ["Ge", 0.2449, 0.7562, 0.0891], ["Ge", 0.5041, 0.9982, 0.0839], ["Ge", 0.756, 0.2466, 0.0886], ["Ge", 0.5013, 0.5064, 0.0882], ["Ge", 0.7518, 0.7452, 0.0866], ["Ge", 0.1383, 0.3755, 0.0489], ["Ge", 0.3725, 0.1205, 0.0376], ["Ge", 0.1402, 0.8832, 0.04], ["Ge", 0.3825, 0.6497, 0.0465], ["Ge", 0.6332, 0.3764, 0.0478], ["Ge", 0.8816, 0.1344, 0.0403], ["Ge", 0.6337, 0.8687, 0.0394], ["Ge", 0.8806, 0.6257, 0.0401], ["Ge", 0.0243, 0.2623, 0.9979], ["Ge", 0.2864, 0.9703, 0.9864], ["Ge", 0.9853, 0.7829, 0.9994], ["Ge", 0.2916, 0.4849, 0.0128], ["Ge", 0.4927, 0.2771, 0.0024], ["Ge", 0.7753, 0.9888, 0.9962], ["Ge", 0.4851, 0.7715, 0.9915], ["Ge", 0.7595, 0.4805, 0.9971], ["N", 0.4261, 0.6059, 0.7475], ["O", 0.1589, 0.5251, 0.89], ["O", 0.6666, 0.378, 0.6173], ["O", 0.7795, 0.3251, 0.5371], ["N", 0.0985, 0.8478, 0.7177], ["N", 0.4881, 0.674, 0.9445], ["Ga", 0.6649, 0.2661, 0.5723], ["Ga", 0.8977, 0.0962, 0.665], ["Ga", 0.1777, 0.3851, 0.7483], ["Ga", 0.625, 0.0328, 0.6238], ["O", 0.2648, 0.2542, 0.6526], ["O", 0.8649, 0.422, 0.6659], ["N", 0.4686, 0.8822, 0.8804], ["Ga", 0.6593, 0.7162, 0.6114], ["Ga", 0.7132, 0.232, 0.9425], ["N", 0.6518, 0.1019, 0.5728], ["Ga", 0.1702, 0.1312, 0.924], ["O", 0.6893, 0.6286, 0.5653], ["Ti", 0.7027, 0.3744, 0.7756], ["Ga", 0.6433, 0.6701, 0.8188], ["Ga", 0.0042, 0.856, 0.5369], ["Ga", 0.4518, 0.5655, 0.6126], ["Ga", 0.475, 0.8332, 0.6587], ["O", 0.215, 0.5139, 0.9643], ["Ga", 0.9701, 0.9259, 0.744], ["O", 0.1886, 0.1989, 0.4857], ["N", 0.0266, 0.8203, 0.8813], ["Ga", 0.4272, 0.0248, 0.7557], ["O", 0.3416, 0.7583, 0.6819], ["O", 0.8042, 0.679, 0.8209], ["O", 0.8455, 0.4321, 0.7867], ["O", 0.2807, 0.3373, 0.5618], ["O", 0.4017, 0.3373, 0.8404], ["Ga", 0.1393, 0.5937, 0.6144], ["O", 0.7265, 0.6301, 0.7371], ["Ga", 0.6621, 0.1414, 0.7103], ["Ga", 0.1715, 0.3972, 0.9254], ["N", 0.5985, 0.0402, 0.7527], ["O", 0.1995, 0.5322, 0.7152], ["Ti", 0.395, 0.8517, 0.5156], ["O", 0.3302, 0.3176, 0.7427], ["N", 0.4155, 0.1056, 0.8076], ["Ga", 0.5829, 0.6117, 0.5211], ["O", 0.3253, 0.0793, 0.7155], ["Ga", 0.2439, 0.3775, 0.6149], ["O", 0.0292, 0.353, 0.8625], ["Ga", 0.8455, 0.8774, 0.6183], ["O", 0.7677, 0.2432, 0.7405], ["O", 0.8559, 0.87, 0.4593], ["O", 0.0267, 0.9779, 0.5011], ["O", 0.0381, 0.7, 0.9566], ["O", 0.0194, 0.201, 0.6513], ["Ga", 0.4147, 0.3837, 0.5302], ["Ga", 0.5074, 0.5099, 0.9511], ["Ga", 0.8376, 0.6669, 0.5396], ["N", 0.6279, 0.129, 0.4682], ["O", 0.7106, 0.0747, 0.9544], ["O", 0.6607, 0.0598, 0.8524], ["O", 0.8976, 0.5328, 0.8944], ["O", 0.3844, 0.6105, 0.8421], ["Ga", 0.4546, 0.7685, 0.7496], ["Ga", 0.0192, 0.9637, 0.849], ["O", 0.2092, 0.4662, 0.7986], ["O", 0.103, 0.6911, 0.6558], ["O", 0.9816, 0.7073, 0.513], ["O", 0.5745, 0.4928, 0.4841], ["O", 0.0343, 0.3278, 0.7277], ["N", 0.3406, 0.885, 0.7569], ["O", 0.0961, 0.1048, 0.8719], ["O", 0.6749, 0.5541, 0.9576], ["O", 0.5025, 0.7422, 0.5078], ["Ga", 0.0885, 0.5865, 0.5143], ["Ga", 0.006, 0.3566, 0.6691], ["O", 0.9182, 0.1719, 0.8101], ["O", 0.8055, 0.3571, 0.9636], ["Ga", 0.5862, 0.1201, 0.8076], ["O", 0.4709, 0.5192, 0.5587], ["O", 0.8809, 0.0039, 0.8762], ["O", 0.5693, 0.8053, 0.7078], ["O", 0.6867, 0.8704, 0.6217], ["Ga", 0.8764, 0.5895, 0.7783], ["O", 0.1091, 0.8427, 0.5792], ["O", 0.5883, 0.6551, 0.8725], ["Ga", 0.5793, 0.5685, 0.7224], ["O", 0.8045, 0.7463, 0.9013], ["O", 0.8956, 0.7966, 0.6654], ["Ga", 0.9062, 0.3773, 0.9072], ["Ga", 0.7989, 0.4836, 0.6198], ["O", 0.098, 0.4348, 0.6307], ["Ga", 0.5563, 0.1061, 0.5256], ["O", 0.2432, 0.9185, 0.8445], ["Ga", 0.3087, 0.5968, 0.7905], ["O", 0.0579, 0.9451, 0.7942], ["Ti", 0.914, 0.6687, 0.8672], ["N", 0.2234, 0.9836, 0.9348], ["O", 0.739, 0.6747, 0.4917], ["Ga", 0.0956, 0.4876, 0.8389], ["O", 0.3627, 0.8753, 0.5696], ["O", 0.5234, 0.2699, 0.5402], ["N", 0.4544, 0.9992, 0.4972], ["O", 0.1694, 0.2413, 0.7934], ["O", 0.4953, 0.4285, 0.9009], ["Ti", 0.5357, 0.9658, 0.9229], ["N", 0.8933, 0.8968, 0.9734], ["O", 0.8033, 0.2542, 0.8934], ["O", 0.272, 0.7362, 0.9104], ["Ga", 0.386, 0.0047, 0.8544], ["Ga", 0.3327, 0.2489, 0.7986], ["N", 0.3671, 0.38, 0.4723], ["N", 0.4338, 0.9151, 0.9729], ["O", 0.8637, 0.8162, 0.566], ["O", 0.0016, 0.6034, 0.8204], ["Ga", 0.17, 0.2173, 0.5414], ["O", 0.7449, 0.6201, 0.647], ["O", 0.2628, 0.2705, 0.9143], ["O", 0.2635, 0.7995, 0.486], ["O", 0.554, 0.257, 0.9499], ["Ga", 0.5852, 0.3773, 0.6688], ["Ti", 0.9239, 0.3869, 0.5379], ["Ga", 0.1646, 0.6389, 0.9323], ["O", 0.8263, 0.8586, 0.7501], ["Ga", 0.3464, 0.5839, 0.6922], ["O", 0.9519, 0.0784, 0.722], ["Ga", 0.3678, 0.2219, 0.6959], ["O", 0.0266, 0.3479, 0.9468], ["O", 0.4408, 0.1126, 0.8969], ["O", 0.963, 0.981, 0.6306], ["O", 0.5003, 0.7213, 0.6165], ["O", 0.0301, 0.2872, 0.5563], ["O", 0.606, 0.5088, 0.8064], ["N", 0.4971, 0.52, 0.6687], ["Ga", 0.0619, 0.2181, 0.8337], ["Ga", 0.83, 0.6754, 0.6947], ["Ga", 0.1858, 0.8664, 0.8972], ["O", 0.5276, 0.2309, 0.6843], ["Ga", 0.1586, 0.1245, 0.6349], ["O", 0.5825, 0.7937, 0.7887], ["Ti", 0.23, 0.9427, 0.5916], ["O", 0.6483, 0.2692, 0.8122], ["Ga", 0.8932, 0.8796, 0.9157], ["Ga", 0.4288, 0.7221, 0.8876], ["O", 0.1426, 0.606, 0.4573], ["Ga", 0.0609, 0.854, 0.6572], ["Ga", 0.2574, 0.912, 0.7031], ["Ga", 0.6577, 0.7022, 0.9234], ["O", 0.1176, 0.1549, 0.9777], ["O", 0.8924, 0.5244, 0.5733], ["Ga", 0.4887, 0.4805, 0.8459], ["O", 0.6267, 0.4114, 0.7253], ["O", 0.9553, 0.6226, 0.7295], ["N", 0.9886, 0.463, 0.4911], ["N", 0.1966, 0.0961, 0.5784], ["Ga", 0.1093, 0.6768, 0.7214], ["N", 0.7372, 0.0937, 0.6631], ["O", 0.4842, 0.9867, 0.6474], ["N", 0.417, 0.4132, 0.9873], ["O", 0.2972, 0.533, 0.6303], ["Ga", 0.8015, 0.1326, 0.8537], ["Ga", 0.6708, 0.8847, 0.7486], ["O", 0.173, 0.5814, 0.5603], ["Ga", 0.9239, 0.2154, 0.752], ["O", 0.1892, 0.7022, 0.7791], ["Ga", 0.2041, 0.8612, 0.7906], ["Ga", 0.4281, 0.274, 0.8975], ["N", 0.1996, 0.9633, 0.6508], ["O", 0.6446, 0.86, 0.9399]]}, "structure_after_r2scan": {"lattice_angstrom": [[11.361, 0.0, 0.0], [0.0, 11.361, 0.0], [0.0, 0.0, 32.139]], "sites_fractional": [["Ge", 0.9767, 0.9658, 0.4471], ["Ge", 0.2665, 0.274, 0.447], ["Ge", 0.0148, 0.505, 0.4377], ["Ge", 0.2284, 0.7305, 0.4376], ["Ge", 0.5149, 0.0238, 0.4449], ["Ge", 0.7161, 0.2181, 0.4362], ["Ge", 0.4755, 0.4676, 0.4426], ["Ge", 0.7627, 0.7548, 0.4431], ["Ge", 0.1323, 0.3697, 0.3971], ["Ge", 0.3723, 0.1284, 0.4012], ["Ge", 0.1152, 0.871, 0.3973], ["Ge", 0.3796, 0.6212, 0.3996], ["Ge", 0.6157, 0.3697, 0.3959], ["Ge", 0.8839, 0.122, 0.4029], ["Ge", 0.6184, 0.871, 0.4027], ["Ge", 0.8742, 0.6229, 0.3976], ["Ge", 0.0004, 0.2483, 0.3546], ["Ge", 0.2484, 0.0006, 0.3555], ["Ge", 0.9958, 0.7469, 0.3521], ["Ge", 0.2515, 0.5014, 0.3536], ["Ge", 0.4933, 0.2426, 0.3522], ["Ge", 0.7477, 0.9975, 0.3569], ["Ge", 0.4999, 0.7501, 0.3546], ["Ge", 0.7473, 0.4974, 0.354], ["Ge", 0.125, 0.125, 0.3093], ["Ge", 0.375, 0.375, 0.3093], ["Ge", 0.125, 0.625, 0.3093], ["Ge", 0.375, 0.875, 0.3093], ["Ge", 0.625, 0.125, 0.3093], ["Ge", 0.875, 0.375, 0.3093], ["Ge", 0.625, 0.625, 0.3093], ["Ge", 0.875, 0.875, 0.3093], ["Ge", 0.0, 0.0, 0.2651], ["Ge", 0.25, 0.25, 0.2651], ["Ge", 0.0, 0.5, 0.2651], ["Ge", 0.25, 0.75, 0.2651], ["Ge", 0.5, 0.0, 0.2651], ["Ge", 0.75, 0.25, 0.2651], ["Ge", 0.5, 0.5, 0.2651], ["Ge", 0.75, 0.75, 0.2651], ["Ge", 0.125, 0.375, 0.2209], ["Ge", 0.375, 0.125, 0.2209], ["Ge", 0.125, 0.875, 0.2209], ["Ge", 0.375, 0.625, 0.2209], ["Ge", 0.625, 0.375, 0.2209], ["Ge", 0.875, 0.125, 0.2209], ["Ge", 0.625, 0.875, 0.2209], ["Ge", 0.875, 0.625, 0.2209], ["Ge", 0.0, 0.25, 0.1767], ["Ge", 0.25, 0.0, 0.1767], ["Ge", 0.0, 0.75, 0.1767], ["Ge", 0.25, 0.5, 0.1767], ["Ge", 0.5, 0.25, 0.1767], ["Ge", 0.75, 0.0, 0.1767], ["Ge", 0.5, 0.75, 0.1767], ["Ge", 0.75, 0.5, 0.1767], ["Ge", 0.125, 0.125, 0.1326], ["Ge", 0.375, 0.375, 0.1326], ["Ge", 0.125, 0.625, 0.1326], ["Ge", 0.375, 0.875, 0.1326], ["Ge", 0.625, 0.125, 0.1326], ["Ge", 0.875, 0.375, 0.1326], ["Ge", 0.625, 0.625, 0.1326], ["Ge", 0.875, 0.875, 0.1326], ["Ge", 0.0045, 0.0049, 0.0856], ["Ge", 0.2542, 0.241, 0.0884], ["Ge", 0.9996, 0.5027, 0.0876], ["Ge", 0.2439, 0.7562, 0.0893], ["Ge", 0.5003, 0.9985, 0.0838], ["Ge", 0.7536, 0.2484, 0.089], ["Ge", 0.4994, 0.5062, 0.0886], ["Ge", 0.7486, 0.7463, 0.0864], ["Ge", 0.1323, 0.3745, 0.0484], ["Ge", 0.3663, 0.1192, 0.0367], ["Ge", 0.1322, 0.8797, 0.0401], ["Ge", 0.3778, 0.6456, 0.0462], ["Ge", 0.6271, 0.3743, 0.0476], ["Ge", 0.8774, 0.1331, 0.0412], ["Ge", 0.6275, 0.8681, 0.0387], ["Ge", 0.8751, 0.623, 0.04], ["Ge", 0.0177, 0.2595, 0.998], ["Ge", 0.2731, 0.9695, 0.987], ["Ge", 0.9781, 0.7785, 0.9997], ["Ge", 0.2851, 0.4828, 0.0124], ["Ge", 0.4864, 0.2761, 0.0023], ["Ge", 0.7723, 0.9877, 0.9978], ["Ge", 0.4771, 0.7694, 0.9918], ["Ge", 0.7492, 0.4814, 0.9973], ["N", 0.4109, 0.6069, 0.7461], ["O", 0.1488, 0.5202, 0.8897], ["O", 0.6542, 0.3844, 0.6173], ["O", 0.7721, 0.3308, 0.5387], ["N", 0.0806, 0.8496, 0.7151], ["N", 0.4776, 0.6734, 0.9438], ["Ga", 0.6553, 0.2714, 0.5726], ["Ga", 0.8795, 0.1006, 0.6658], ["Ga", 0.163, 0.3857, 0.7479], ["Ga", 0.6123, 0.0366, 0.6232], ["O", 0.2488, 0.2557, 0.652], ["O", 0.852, 0.4276, 0.6658], ["N", 0.4493, 0.8816, 0.8799], ["Ga", 0.6437, 0.7215, 0.6126], ["Ga", 0.7073, 0.231, 0.9436], ["N", 0.6449, 0.1063, 0.5726], ["Ga", 0.159, 0.1275, 0.9233], ["O", 0.6779, 0.6395, 0.5654], ["Ti", 0.6842, 0.3798, 0.7749], ["Ga", 0.6298, 0.6743, 0.8168], ["Ga", 0.9925, 0.8638, 0.5348], ["Ga", 0.4386, 0.5684, 0.6116], ["Ga", 0.4547, 0.8378, 0.6565], ["O", 0.2061, 0.5105, 0.9642], ["Ga", 0.9544, 0.9268, 0.7413], ["O", 0.1829, 0.2037, 0.485], ["N", 0.0131, 0.8181, 0.8811], ["Ga", 0.4092, 0.026, 0.7555], ["O", 0.3271, 0.7618, 0.6824], ["O", 0.7915, 0.6836, 0.8196], ["O", 0.8305, 0.4324, 0.7862], ["O", 0.2732, 0.3385, 0.5612], ["O", 0.3852, 0.3386, 0.8405], ["Ga", 0.126, 0.5929, 0.6142], ["O", 0.7103, 0.6341, 0.7379], ["Ga", 0.6442, 0.147, 0.7102], ["Ga", 0.1624, 0.3936, 0.9256], ["N", 0.5809, 0.042, 0.7516], ["O", 0.1841, 0.5303, 0.7145], ["Ti", 0.3852, 0.8566, 0.5148], ["O", 0.3152, 0.3173, 0.7425], ["N", 0.4004, 0.1061, 0.8074], ["Ga", 0.5738, 0.6166, 0.5208], ["O", 0.3099, 0.0805, 0.7146], ["Ga", 0.2308, 0.3783, 0.6139], ["O", 0.0144, 0.3522, 0.8622], ["Ga", 0.834, 0.8816, 0.6146], ["O", 0.7499, 0.2448, 0.7416], ["O", 0.8512, 0.877, 0.4572], ["O", 0.0258, 0.9819, 0.4987], ["O", 0.0314, 0.6995, 0.9563], ["O", 0.0032, 0.2041, 0.6526], ["Ga", 0.4066, 0.3862, 0.5292], ["Ga", 0.4983, 0.5094, 0.9505], ["Ga", 0.8258, 0.677, 0.5391], ["N", 0.6278, 0.1259, 0.4672], ["O", 0.7127, 0.0758, 0.9565], ["O", 0.6539, 0.0602, 0.8482], ["O", 0.8884, 0.5338, 0.8946], ["O", 0.3711, 0.6089, 0.841], ["Ga", 0.435, 0.7701, 0.7471], ["Ga", 0.0067, 0.9613, 0.8489], ["O", 0.1941, 0.4666, 0.798], ["O", 0.1049, 0.6927, 0.6562], ["O", 0.9719, 0.7131, 0.513], ["O", 0.572, 0.4981, 0.4835], ["O", 0.018, 0.3308, 0.7282], ["N", 0.322, 0.8869, 0.7564], ["O", 0.0837, 0.103, 0.8713], ["O", 0.664, 0.5555, 0.9584], ["O", 0.4901, 0.7446, 0.5071], ["Ga", 0.078, 0.5921, 0.514], ["Ga", 0.9917, 0.3606, 0.6691], ["O", 0.9044, 0.1724, 0.8103], ["O", 0.7973, 0.3595, 0.9636], ["Ga", 0.5719, 0.1227, 0.8062], ["O", 0.4616, 0.522, 0.5578], ["O", 0.8698, 0.0027, 0.8771], ["O", 0.55, 0.8089, 0.7055], ["O", 0.6761, 0.8754, 0.622], ["Ga", 0.8612, 0.5889, 0.7773], ["O", 0.0879, 0.8489, 0.5805], ["O", 0.5762, 0.6596, 0.871], ["Ga", 0.5658, 0.5727, 0.7204], ["O", 0.7914, 0.7454, 0.9013], ["O", 0.8925, 0.777, 0.6541], ["Ga", 0.8955, 0.3778, 0.9077], ["Ga", 0.7843, 0.4957, 0.6214], ["O", 0.0848, 0.4355, 0.6301], ["Ga", 0.553, 0.11, 0.5243], ["O", 0.2249, 0.9182, 0.8437], ["Ga", 0.2948, 0.5962, 0.7894], ["O", 0.0349, 0.936, 0.7934], ["Ti", 0.9011, 0.6689, 0.8664], ["N", 0.2137, 0.9801, 0.9342], ["O", 0.7303, 0.6827, 0.4909], ["Ga", 0.0822, 0.4864, 0.8389], ["O", 0.3442, 0.8809, 0.5681], ["O", 0.5168, 0.2732, 0.5389], ["N", 0.4501, 0.0015, 0.4965], ["O", 0.1556, 0.2403, 0.7934], ["O", 0.4877, 0.4268, 0.9003], ["Ti", 0.5122, 0.9634, 0.9237], ["N", 0.8851, 0.8918, 0.974], ["O", 0.7922, 0.2541, 0.8936], ["O", 0.2596, 0.7319, 0.9089], ["Ga", 0.3697, 0.005, 0.8537], ["Ga", 0.3185, 0.25, 0.7984], ["N", 0.3619, 0.3855, 0.4714], ["N", 0.4199, 0.9113, 0.9739], ["O", 0.8462, 0.8334, 0.5608], ["O", 0.9869, 0.6014, 0.8203], ["Ga", 0.1594, 0.2222, 0.5402], ["O", 0.7202, 0.6258, 0.6504], ["O", 0.2526, 0.2665, 0.9142], ["O", 0.2562, 0.8069, 0.4839], ["O", 0.5474, 0.2521, 0.9502], ["Ga", 0.5704, 0.3806, 0.668], ["Ti", 0.9136, 0.3972, 0.539], ["Ga", 0.1548, 0.6339, 0.9318], ["O", 0.8065, 0.8548, 0.7339], ["Ga", 0.3305, 0.5838, 0.6911], ["O", 0.9311, 0.081, 0.7233], ["Ga", 0.3514, 0.2233, 0.6951], ["O", 0.0175, 0.3448, 0.9467], ["O", 0.4308, 0.1118, 0.8963], ["O", 0.9445, 0.9854, 0.6324], ["O", 0.4837, 0.7255, 0.615], ["O", 0.0227, 0.2975, 0.5558], ["O", 0.5924, 0.5125, 0.8058], ["N", 0.4816, 0.5232, 0.6679], ["Ga", 0.0484, 0.2177, 0.8336], ["Ga", 0.8128, 0.6992, 0.6967], ["Ga", 0.1727, 0.8624, 0.8972], ["O", 0.5106, 0.2354, 0.6841], ["Ga", 0.1407, 0.1276, 0.6348], ["O", 0.5671, 0.7968, 0.7863], ["Ti", 0.2134, 0.9482, 0.5907], ["O", 0.6172, 0.2769, 0.8096], ["Ga", 0.8816, 0.8774, 0.9163], ["Ga", 0.4162, 0.7201, 0.8866], ["O", 0.1354, 0.6097, 0.4575], ["Ga", 0.0481, 0.8523, 0.6536], ["Ga", 0.2388, 0.9144, 0.7024], ["Ga", 0.6439, 0.7052, 0.9223], ["O", 0.105, 0.1493, 0.9767], ["O", 0.8799, 0.535, 0.5746], ["Ga", 0.476, 0.4793, 0.8451], ["O", 0.614, 0.4158, 0.7239], ["O", 0.9387, 0.6333, 0.7293], ["N", 0.977, 0.4701, 0.491], ["N", 0.1771, 0.1012, 0.578], ["Ga", 0.0946, 0.6776, 0.7196], ["N", 0.7194, 0.1014, 0.663], ["O", 0.4689, 0.9903, 0.6448], ["N", 0.4091, 0.4106, 0.9864], ["O", 0.2848, 0.5324, 0.6292], ["Ga", 0.7923, 0.1314, 0.8545], ["Ga", 0.6505, 0.8868, 0.7449], ["O", 0.1612, 0.5866, 0.5603], ["Ga", 0.9063, 0.2206, 0.7527], ["O", 0.1746, 0.7016, 0.7771], ["Ga", 0.1865, 0.8594, 0.7901], ["Ga", 0.4172, 0.2736, 0.8968], ["N", 0.1851, 0.9669, 0.6498], ["O", 0.6287, 0.8643, 0.9383]]}, "definitions": "The barrier for holes is the channel's valence edge less the insulator's, and that for electrons is the insulator's conduction edge less the channel's. By our own rule, the glass's valence edge passes over one filled level for every 20 anions, which in oxides usually puts it 0.2 to 0.7 eV under the highest, and with nitrogen can put it further. Its conduction edge passes over up to as many empty levels that are spread over fewer than ten atoms.", "run_times": ["r²SCAN and HSE06 on the channel's crystal in our DFT code (8 atoms): 44 s on 16 vCPUs (Intel Xeon).", "melt, quench and vibrations of the glass with PET-MAD, 6 runs (123 atoms): 1,016 to 3,246 s each on 4 vCPUs (AMD EPYC, Intel Xeon).", "r²SCAN relaxation of the glass in our DFT code, 6 runs (123 atoms): 162 to 761 s each on 16 vCPUs (AMD EPYC, Intel Xeon).", "levels of the glass in our DFT code, once with HSE06 and twice with dielectric-dependent PBE0, 6 runs (123 atoms): 412 to 1,396 s each on 16 vCPUs (AMD EPYC, Intel Xeon).", "melt and quench of the insulator on the channel with PET-MAD, 10 runs (254 atoms): 1,051 to 1,537 s each on 16 vCPUs (AMD EPYC).", "r²SCAN relaxation of the stack in our DFT code, 10 runs (254 atoms): 310 to 582 s each on 16 vCPUs (AMD EPYC, Intel Xeon)."]}